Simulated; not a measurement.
{"formula": "TaW3Mo4", "space_group": "Pmmm", "property": "Bader charges", "method": {"name": "r²SCAN, with Bader's analysis of the density", "program": "our DFT code", "known_error": "In our tests on over 100 crystals, our DFT code's and VASP's mean charges of an element differed by 0.01 e in the median, and by about 0.3 e at most, in perchlorates, where our DFT code's match a calculation with all the electrons."}, "notes": ["Sites are numbered by element in the order of the structure's list, and are given only where an element's atoms differ by 0.05 e or more.", "A Bader charge is not an oxidation state: in a salt it's usually smaller, and in an alloy it also counts how the atoms share the space.", "Our own script averages the atoms' charges, and gives any maximum of the density on a bond between two like atoms of a non-metal or metalloid to those atoms.", "Electrons between the atoms, as in an electride, count as an atom's unless the density has a maximum there.", "The values leave out spin–orbit coupling."], "values": {"mean_charges_e": {"Ta": 0.7, "W": -0.11, "Mo": -0.09}, "charges_of_unlike_sites_e": {"W1": -0.05, "W2": -0.14, "Mo1": -0.24, "Mo2": 0.05, "Mo3": -0.09}, "mean_basin_volumes_Å3": {"Ta": 14.7, "W": 16.8, "Mo": 15.7}}, "structure": {"cell": {"a": 3.176, "b": 4.485, "c": 8.976}, "sites": [["Ta", "1a", 0, 0, 0], ["W", "1c", 0, 0, 0.5], ["W", "2r", 0, 0.5, 0.2511], ["Mo", "1f", 0.5, 0.5, 0], ["Mo", "1h", 0.5, 0.5, 0.5], ["Mo", "2s", 0.5, 0, 0.2547]], "relaxed_in": "r²SCAN", "starting_structure": "a calculated one from the Alexandria database"}, "ground_state": {"method": "r²SCAN", "program": "our DFT code", "energy_above_hull_meV_per_atom": 1, "magnetic_order": "none"}, "run_times": {"this_property": ["Our DFT code, r²SCAN single point with Bader charges (8 atoms, 704 k-points): 54 s on 4 vCPUs (AMD EPYC)."]}}